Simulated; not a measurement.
{"formula": "Tb5Rh4Ge10", "space_group": "P4/mbm", "property": "electric field gradients and quadrupole couplings", "method": {"name": "r²SCAN", "program": "our DFT code", "known_error": "In our tests on 74 crystals, 83 quadrupole couplings of various elements lay typically 10% from the measured ones, and within 25% four times in five, though small ones can be far off."}, "notes": ["The gradients are for atoms at rest. Vzz is the tensor's principal value of largest size. A coupling is the size of eQVzz/h, for the isotope's tabulated quadrupole moment Q (Stone, IAEA, INDC(NDS)-0833, 2021). A site's number counts its element's sites in the structure's order.", "In our tests on five metals of lanthanides with 4f in the core, each relaxed in both codes, our DFT code's and VASP's gradients at atoms other than the lanthanide and Pt differed by up to a quarter, and small ones and their asymmetries by more.", "Any hyperfine field from the 4f moments of Tb is left out.", "The remaining notes are on the crystal's structure and ground state.", "Tb is calculated as trivalent, with its 4f electrons held in the core, so their moment and levels are left out. Its PAW file is pslibrary's, regenerated with an added f projector that was set by agreement with VASP."], "caution": "Some of these results are doubtful; see the notes after them.", "structure": {"cell": {"a": 12.988, "c": 4.297}, "sites": [["Tb", "2a", 0, 0, 0], ["Tb", "4h", 0.1127, 0.6127, 0.5], ["Tb", "4h", 0.325, 0.825, 0.5], ["Rh", "8i", 0.0217, 0.2447, 0], ["Ge", "4g", 0.4329, 0.9329, 0], ["Ge", "8i", 0.1612, 0.7989, 0], ["Ge", "8j", 0.0019, 0.1591, 0.5]], "relaxed_in": "r²SCAN", "starting_structure": "a calculated one from the Materials Project"}, "values": {"sites": {"Tb1": {"Vzz_1e21_V_per_m2": null}, "Tb2": {"Vzz_1e21_V_per_m2": null}, "Tb3": {"Vzz_1e21_V_per_m2": null}, "Rh": {"Vzz_1e21_V_per_m2": -3.94, "asymmetry": 0.7}, "Ge1": {"Vzz_1e21_V_per_m2": -4.5, "asymmetry": 0.93, "Vzz_axis": "at right angles to c", "isotope": "73Ge", "quadrupole_coupling_size_MHz": 21.3, "highest_NQR_line_MHz": 3.29}, "Ge2": {"Vzz_1e21_V_per_m2": -11.0, "asymmetry": 0.35, "Vzz_axis": "at right angles to c", "isotope": "73Ge", "quadrupole_coupling_size_MHz": 52.1, "highest_NQR_line_MHz": 8.59}, "Ge3": {"Vzz_1e21_V_per_m2": 17.4, "asymmetry": 0.3, "Vzz_axis": "at right angles to c", "isotope": "73Ge", "quadrupole_coupling_size_MHz": 82.3, "highest_NQR_line_MHz": 13.6}}}, "ground_state": {"method": "r²SCAN", "program": "our DFT code", "energy_above_hull_meV_per_atom": 4, "magnetic_order_without_4f_moments": "none"}, "notes_on_the_results": {"notes": ["In 10²¹ V/m², Vzz comes out as +7.39 (asymmetry 0.00) at Tb1, −4.73 (asymmetry 0.46) at Tb2 and +6.15 (asymmetry 0.17) at Tb3. That isn't given as a value, since the 4f electrons are frozen as a round shell, which leaves out their own gradient.", "By Löwdin's projections, Ge1's p orbital along the axis of Vzz holds 1.09 electrons, and the two across it 0.99 each on average; Ge2's p orbital along the axis of Vzz holds 1.05 electrons, and the two across it 0.89 each on average; Ge3's p orbital along the axis of Vzz holds 0.75 electrons, and the two across it 0.99 each on average. These counts move charge from anions to cations, so they compare only between sites with like neighbours, and to about 0.03 electron. In our tests such counts followed large changes of a gradient, but not always those of about 10%.", "At Rh, a coarser mesh of k-points may change the gradient by up to a quarter, or by 0.04 × 10²¹ V/m² where it is small.", "Where the asymmetry is near 1, Vzz's sign and axis say little."]}, "run_times": {"this_property": ["Our DFT code, r²SCAN single point with electric field gradients, 2 runs (38 atoms): 38 s (80 k-points) and 56 s (144 k-points) on 16 vCPUs (Intel Xeon).", "Our DFT code, r²SCAN single point (38 atoms, 126 k-points): 87 s on 16 vCPUs (Intel Xeon).", "Together these used 48 vCPU-minutes."]}}